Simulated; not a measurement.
{"formula": "NiCu3", "space_group": "Pmmm", "property": "surface energy and work function", "of": {"face": "(0 0 1)", "termination": "half a plane of Cu, with Cu at 1.28 Å and Ni at 2.52 Å beneath it as cut"}, "method": {"name": "r²SCAN on a slab", "program": "dft", "known_error": "In our r²SCAN tests, work functions were 0.2 eV too low on average and up to 0.7 (37 faces of 16 crystals), and five elements' mean surface energies within 21% of measurement; compounds' are untested."}, "notes": ["The slab has no spin, so any moment that Ni would take up at the face is left out.", "The surface stress is rough: in our test on one face of a metal, it went from 0.8 to 1.9 N/m with the mesh and the thickness.", "The cut leaves half of one plane on each side, and a face that ends in a whole plane can have very different values.", "The cut breaks 56.5 Cu–Cu (2.51 to 2.55 Å) and 11.3 Ni–Cu (2.52 Å) bonds per nm², for the two new faces together.", "The slab is bare and stoichiometric. A learned potential (PET-OMat) chose its cut and starting positions, from which r²SCAN relaxed it. A reconstruction may have been missed, and no other thickness was tried."], "values": {"surface_energy_J_per_m2": 1.92, "work_function_eV": 4.34, "tensile_surface_stress_averaged_over_directions_N_per_m": 1.8, "outer_atoms_move_out_from_slab_middle_A": {"Cu": -0.17}}, "structure": {"cell": {"a": 2.513, "b": 3.518, "c": 5.034}, "sites": [["Ni", "1a", 0, 0, 0], ["Cu", "1c", 0, 0, 0.5], ["Cu", "2t", 0.5, 0.5, 0.2463]], "relaxed_in": "r²SCAN", "starting_structure": "a calculated one from the Alexandria database", "slab": {"atoms": 24, "thickness_A": 15.1, "surface_cell": {"a": 2.51, "b": 7.04, "gamma": 90.0}}}, "ground_state": {"method": "r²SCAN", "program": "dft", "energy_above_hull_meV_per_atom": 29, "magnetic_order": "none"}, "notes_on_the_results": {"notes": ["Another cut of this face gives 1.93 J/m², as the mean of its two sides."]}, "run_times": {"this_property": ["The learned potential PET-OMat, first guess at the structure, which DFT may not use (4 atoms): 13 s on 4 vCPUs (AMD EPYC).", "The learned potential PET-OMat, screening and relaxations of candidate slabs, 4 runs (at most 112 atoms): from 18 s (1 face) to 2.3 min (12 faces) on 16 vCPUs, summing to 3.7 min.", "r²SCAN relaxation in a fixed cell, 4 runs (cell with vacuum, 4 steps): from 12 s (12 atoms, 165 k-points) to 28 s (28 atoms, 75 k-points) on 16 vCPUs (AMD EPYC), summing to 87 s.", "r²SCAN single point, 4 runs: from 11 s (8 atoms, 2,288 k-points) to 35 s (28 atoms, 154 k-points, cell with vacuum) on 16 vCPUs (AMD EPYC), summing to 1.7 min.", "r²SCAN single point, 4 runs: from 20 s (4 atoms, 4,576 k-points) to 70 s (12 atoms, 352 k-points, cell with vacuum) on 4 vCPUs (AMD EPYC), summing to 2.7 min.", "Together these used 2.0 vCPU-hours.", "These runs were for 4 cuts of its faces together."]}}